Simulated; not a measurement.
{"formula": "Li2ScPaSe4", "space_group": "P2/m", "property": "magnetic ground state among collinear orders", "method": {"name": "r²SCAN", "program": "dft", "known_error": "On compounds of Ce, Yb and the actinides in our tests, it told rightly whether a magnet has a net moment or is an antiferromagnet in 29 of 41, and gave moments to 30 of 43 that have no magnetic order. Its competing phases and elements may have used any of our builds. Put on one zero, their energies agreed within 0.13 meV per atom in nine of ten, but about one magnetic run in fifty ended in another state."}, "notes": ["The moments are spins alone, and a site's is that within a sphere whose radius is about 0.4 of its atom's shortest bond.", "The values with spin–orbit coupling rest on a further run, with no atom moved and the spins started along c. All the others leave it out.", "Few compounds of Pa have been made, so a missing competing phase is likelier than usual.", "A partly filled 5f shell has several states in r²SCAN, and a calculation can end in one that is up to 0.1 eV per atom above the lowest, with another gap and another ranking of the magnetic orders.", "The moments on protactinium are the spins alone, without the orbital moment, which opposes the spin and is usually as large or larger. The real moments on protactinium, and their order, may be quite different, or they may vanish.", "r²SCAN puts the filled 5f levels of protactinium too high and the empty ones too low, which can close a gap.", "r²SCAN can give a metal moments that are too large, or that the real one lacks, and can choose the wrong order."], "caution": "Some of these results are doubtful; see the notes after them.", "structure": {"cell": {"a": 6.895, "b": 3.909, "c": 6.935, "beta": 108.63}, "sites": [["Li", "1a", 0, 0, 0], ["Li", "1e", 0.5, 0.5, 0], ["Sc", "1f", 0, 0.5, 0.5], ["Pa", "1g", 0.5, 0, 0.5], ["Se", "2m", 0.2374, 0, 0.7455], ["Se", "2n", 0.2332, 0.5, 0.2407]], "relaxed_in": "r²SCAN", "starting_structure": "a calculated one from the Alexandria database"}, "values": {"magnetic_order": "antiferromagnetic", "kind_of_order_is_decided_in_this_method": true, "net_moment_μB_per_formula_unit": 0.0, "site_moments_μB": {"Sc": [0.22, -0.22], "Pa": [1.12, -1.12]}, "with_spin_orbit": {"sizes_of_spin_moments_μB": {"Sc": 0.23, "Pa": 1.02}}, "without_it_on_the_same_k_points": {"sizes_of_spin_moments_μB": {"Sc": 0.22, "Pa": 1.13}}, "list_of_orders": [{"order": "the ground state's order (spins opposed in none of the Pa–Pa pairs at 3.91 Å, none at 6.89 Å and all at 6.94 Å)", "energy_meV_per_magnetic_atom": -8.5}, {"order": "parallel spins", "energy_meV_per_magnetic_atom": 0}, {"order": "spins opposed in none of the Pa–Pa pairs at 3.91 Å, all at 6.89 Å and none at 6.94 Å", "energy_meV_per_magnetic_atom": 32}, {"order": "spins opposed in none of the Pa–Pa pairs at 3.91 Å, all at 6.89 Å and all at 6.94 Å", "energy_meV_per_magnetic_atom": 48}, {"order": "spins opposed in all of the Pa–Pa pairs at 3.91 Å, none at 6.89 Å and none at 6.94 Å (0.6 to 1.1 μB on Pa)", "energy_meV_per_magnetic_atom": 133}]}, "ground_state": {"method": "r²SCAN", "program": "dft", "energy_above_hull_meV_per_atom": 36}, "notes_on_the_results": {"notes": ["By their coarse meshes of k-points, the list's energies can be several meV off.", "Spins are parallel out to 6.89 Å, and opposed in all of the Pa–Pa pairs at 6.94 Å and in none at 7.82 Å. The spins form alternating (001) layers, 6.6 Å apart.", "This is the lowest state found from nine collinear starts. The list's distances and energies, per Pa, are from rougher runs with fewer k-points, on the structure relaxed from parallel spins. With the full k-points, and relaxed only where that promised a gain, this state lies 10.2 meV per Pa below parallel spins. Relaxing this order promised next to no gain, so its structure is the one to which the parallel start relaxed. The list leaves out further states, from +136 up.", "Spin–orbit coupling takes the ground state's density of states at the Fermi level from 0.37 to 0.44 per eV per atom."]}}